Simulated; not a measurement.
{"formula": "YbVO4", "space_group": "I4_1/amd", "property": "a calculation that gave no result", "of": "the optical frequencies, with the atoms that move in each", "method": {"name": "lattice dynamics at Γ, starting from the crystal as relaxed in SCAN", "program": "VASP 6.6.1", "in_general": "The harmonic frequencies at the zone centre of the primitive cell are calculated in the ground state's own method and magnetic order, for a metal or an insulator. They leave out the longitudinal shift, anharmonicity and the rest of the zone, so they can't show that a crystal is stable. Against 15 or more crystals' measurements, r²SCAN's and HSE06's highest frequency was typically 2 or 3% off, more if soft. Our DFT code gives the force constants, or VASP the forces on displaced atoms, from which our own scripts take them. The scripts impose the crystal's symmetry and the acoustic sum rule, and find the modes."}, "notes": ["Its times may leave out other runs that it had begun."], "structure": {"origin_choice": 2, "cell": {"a": 7.013, "c": 6.209}, "sites": [["Yb", "4a", 0, 0.75, 0.125], ["V", "4b", 0, 0.25, 0.375], ["O", "16h", 0, 0.0634, 0.1994]], "relaxed_in": "SCAN", "starting_structure": "a calculated one from the Materials Project"}, "notes_on_the_results": {"notes": ["It was stopped before it finished."]}, "run_times": {"this_calculation": ["VASP, SCAN forces in one displaced cell for Γ phonons, unfinished (12 atoms, 192 k-points, spin-polarised): 4.0 h on 16 vCPUs (AMD EPYC)."]}}